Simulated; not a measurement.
{"formula": "CaRh2O4", "space_group": "Pnma", "property": "orbital make-up of the electronic states", "method": {"name": "r²SCAN, with Löwdin's projections of the states", "program": "our DFT code", "known_error": "In our tests on 61 crystals, our DFT code and VASP agreed within 0.05 eV on a centre and 1 point on a share nine times in ten, but another choice of orbitals often changes a share by 10 to 60% of itself, and typically moves a centre by 0.1 eV, or by 0.3 for an early metal's d and 0.7 for a metal's p."}, "notes": ["Our DFT code projects the states on free atoms' orbitals, made orthogonal by Löwdin's method, and our own script averages over energy, so counts and shares are approximate.", "A shell's centre is the mean energy of the middle 80% of its filled states, over all its element's atoms, and its marks are the means around their 10% and 90% points. Its count includes its share of the bonds, so a formally empty shell has one too.", "What a shell has below the lowest energy that is counted, as in the 2s bands of N, O and F, is left out, so its count can be short.", "Energies are from the valence-band top, and states are counted down to −12 eV. A shell may have gaps between its marks, so its centre is a mean and needn't be a level. Weight in a distant band can pull a mark far out, and the centre too.", "The shares of the highest filled and the lowest empty state are means over any states that are degenerate with them. Those within 0.3 eV can differ, since a flatter band nearby can outweigh that state.", "The rest of the states lies in shells that aren't named, such as most elements' outer s, or in no orbital, as between the atoms. Most metals' empty p shells aren't projected on, so their neighbours' counts and shares take in part of that weight.", "The empty d shell of Ca is projected on for the shares, and not for the counts.", "The d shell of Ca is wide enough to take in part of the neighbours' states, so its weight in the filled states can be too high.", "The remaining notes are on the crystal's structure and ground state.", "In our tests on compounds of Rh, Ir, Pd, Pt or Au with oxygen or a halogen, the gap in r²SCAN was typically 30 to 50% narrower than HSE06's, which may itself be too wide."], "values": {"filled_shells": {"Rh 4d": {"electrons_per_atom": 7.3, "centre_eV": -2.62, "lower_mark_eV": -6.5, "upper_mark_eV": -0.5}, "O 2p": {"electrons_per_atom": 5.0, "centre_eV": -4.64, "lower_mark_eV": -6.7, "upper_mark_eV": -1.5}}, "shares_within_0.3_eV_of_the_valence_band_top_percent": {"Rh 4d": 64, "O 2p": 33, "Ca 3d": 1, "the rest": 2}, "shares_within_0.3_eV_of_the_conduction_band_bottom_percent": {"Rh 4d": 67, "O 2p": 18, "Ca 3d": 2, "the rest": 13}, "shares_of_the_highest_filled_state_percent": {"Rh 4d": 60, "O 2p": 37, "Ca 3d": 1, "the rest": 3}, "shares_of_the_lowest_empty_state_percent": {"Rh 4d": 69, "O 2p": 13, "Ca 3d": 1, "the rest": 17}}, "structure": {"cell": {"a": 9.027, "b": 3.116, "c": 10.775}, "sites": [["Ca", "4c", 0.2348, 0.25, 0.161], ["Rh", "4c", 0.0529, 0.25, 0.3838], ["Rh", "4c", 0.0911, 0.25, 0.9019], ["O", "4c", 0.0878, 0.25, 0.5733], ["O", "4c", 0.307, 0.25, 0.8323], ["O", "4c", 0.3818, 0.25, 0.5275], ["O", "4c", 0.4597, 0.25, 0.2888]], "relaxed_in": "r²SCAN", "starting_structure": "a measured one from the Crystallography Open Database"}, "ground_state": {"method": "r²SCAN", "program": "our DFT code", "energy_above_hull_meV_per_atom": 0, "magnetic_order": "none"}, "run_times": {"this_property": ["Our DFT code, r²SCAN single point with density of states, 2 runs (28 atoms, 72 k-points, 648-point k-mesh for the density of states): 55 to 57 s each on 16 vCPUs (AMD EPYC).", "Of these, the runs added for the analysis of the shells (methods run: r²SCAN) used 15 vCPU-minutes.", "Of these, the runs added for the analysis of the band edges (methods run: r²SCAN) used 15 vCPU-minutes.", "A calculation may also rest on runs that weren't added for it."]}}